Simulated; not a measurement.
{"film": "amorphous Sn–Zn oxide (Sn:Zn = 1:1)", "defect": "an oxygen vacancy", "series": "Oxygen vacancies in amorphous Sn–Zn oxide (Sn:Zn = 1:1), from site to site", "method": "Plane-wave PAW DFT in our DFT code, at the one k-point (¼, ¼, ¼) and at the film's own fixed lattice. r²SCAN found the structures, with the middle of a smooth cutoff at 330 eV in the searches and then at 540 eV. HSE06, DD-PBE0 and HISS are single points at those structures, at 510 eV. DD-PBE0 has 1/ε∞ = 0.263 of exact exchange, by the film's calculated ε∞, and HISS is a double range-separated hybrid. An even number of electrons was relaxed without spin, and then tested for a lower magnetic state in r²SCAN, but in the hybrids only at saddles with a narrow gap. \"HSE06, relaxed\" is no single point, but has each structure converged again in HSE06. At each charge DFT relaxed starting structures about the site, and for a full shell that stayed there a learned potential proposed more. The lowest form at the site was taken, which needn't be the lowest in the cell. Where hops were searched, it then settled, step by step, into any lower minimum that it reaches with its electrons kept, either over less than 0.2 eV or, if that minimum is no hop away, by a way no higher than its lowest hop. Values are for the settled form unless they say otherwise. A vacancy lies at that O site of the perfect film which is left over when all O are matched to those by the least movement, so it can move while trapped electrons stay on some of the same metals. An ionised one often settles at another site, and its main level then includes that move. Annealing, which wasn't done, would let an ionised one find lower sites and the glass close up further about it, and so raise its levels. Where no other start held two electrons, some moved metals or an O by 1 to 3 Å to make room for them, and how fast such a form arises is unknown. A formation energy has the Fermi level at the conduction edge, counts O from ½O₂ and H from ½H₂ at rest, and has Kumagai and Oba's correction for a charge's images. A level (q/q′) is the Fermi level at which those charges tie. Levels are counted from the same method's conduction edge in the perfect cell, with its atoms at rest, so a negative one is in the gap and a positive one in the band. That edge is at Γ, from a 2×2×2 mesh. Electrons that spread over more than a quarter of the atoms are the band's, and give no value. Atoms' shares and charges, lengths and harmonic wavenumbers are r²SCAN's. A free energy adds the ideal gas and three modes for each atom that comes or goes, and no other change in the film's vibrations or edges. To see whether the glass itself had relaxed, each full shell's form was undone, with any missing O put back in the best of up to 25 holes. A form one hop away wasn't, and may include such a gain. It's the end of one of the lowest few hops, and others may end lower. A metal counts as bonded to O and to H within 2.6 and 2.35 Å for Sn and 2.5 and 2.25 Å for Zn. A bond to O is broken or made if it passes that by 0.15 Å on both sides. Coordinates are in Å from the O, the vacant site, the H or the middle of two H.", "film's_making": "The film is modelled by 6 cubic and periodic cells of 155 atoms, with no surface and no hydrogen of their own. They're fully oxidised (Sn at +4, Zn at +2), so no cation dopes them, and they have no carriers. A learned potential cooled each from a melt, at 30 K/ps from 1,900 to 700 K, at no pressure. Its cations began mixed at random, and cells so small can't show whether they would separate. r²SCAN relaxed the cells to zero pressure, though a cube keeps a shear stress, mostly of 1 to 2 GPa, and aged them: it put a vacancy (neutral, and +2) or a proton at each O, or a hydride beside each metal atom, relaxed, undid that and relaxed again, and kept forms that were over 0.04 eV lower with no O–O or metal–metal bond. A wider search can still find lower ones. A sputtered or ALD film isn't made so, and its structure may differ.", "known_errors": "A random sample of defects was repeated, across some tens of amorphous oxides of In or Sn with various other cations. At the same structures, 34 r²SCAN levels differed in VASP by 0.03 eV, and 70 formation energies by 0.05 (root mean squares; 2 and 4% of the gap). From each method's conduction edge, 136 levels lay on average 0.53 eV higher in r²SCAN than in the RPA with G₀W₀'s edge, and 0.38 higher in HSE06 (20 and 14% of G₀W₀'s gap). DD-PBE0's and HISS's differed from the RPA's by 2 and 4% of it (root mean squares), though their gaps are 19 and 23% wider. None of those was a one-electron level, or that of a hydroxyl's own search. The following tests are of the same methods in amorphous In–Ga–Zn oxides, and not in this film. At 34 sites r²SCAN's search was repeated with twice the effort and another seed. Of their 60 forms, 49 kept their energy within 0.05 eV. Seven came out lower, by up to 0.4 eV (about 30% of r²SCAN's gap), and four higher, by up to 0.75. Forms in five compositions were relaxed again in cells eight times as large, in r²SCAN at the lower cutoff and with no new search. Some bare vacancies then gave their electrons to the band, and fell by 0.4 to 1.5 eV (30% of r²SCAN's gap or more), so the small cell can hold forms that a film wouldn't. They were all three neutral ones whose filled level lay within 0.3 eV of the conduction edge, three of 13 from there to 0.7, and seven of nine at +1 within 0.6, but none of 13 deeper forms. With electrons kept at the defect, 39 levels moved by 0.05 eV (root mean square; 4% of that gap), and 81 formation energies by 0.06, but 20 others, in which more than five atoms move over 0.5 Å, by 0.18 (15%). Where the ionised vacancy barely stays at its site, how far it settles depends on the search. ", "lab_check": "Nothing that this method gives for defects in this film has been checked against measurements. Against six measured amorphous oxides with Sn or Mg, HSE06's gaps were on average 31% too narrow, and HISS's and DD-PBE0's 12 and 15% off (root mean squares). What follows is of the same method in oxides of In, Ga and Zn alone. We found no measured thermodynamic level or formation energy of this defect in an amorphous film, so those and their trends with composition are unchecked. In crystalline ZnO, each method makes the vacancy deep, with no stable +1 charge, as is observed. Its filled level's depth there was 32% (1.0 eV) less than its absorption peak's energy in HSE06, which misses our bar of 0.8 eV, and 9 to 11% less in DD-PBE0 and HISS. With no bar set, 53 neutral vacancies' filled levels in amorphous InGaZnO₄ were compared with the mean optical depths of states in two sorts of transistor, which were put down to vacancies only by comparison with DFT. On average HSE06's were 17 and 31% too shallow, DD-PBE0's 36 and 13% too deep, and HISS's within 15%. HSE06's gap of amorphous InGaZnO₄ is 21% under measured ones, and DD-PBE0's and HISS's are 8 to 9% over.", "cell": {"atoms": "Sn31 Zn31 O93", "side_Å": 12.42, "film's_density_g/cm³": 6.2}, "site": "cell 4, site 94 (Sn2Zn), an O that was chosen at random, apart from its cell's others", "that_O_in_the_perfect_film": {"its_metals_(and_how_many_O_each_has)": "Sn at 1.98 Å (5 O), Zn at 2.07 Å (5 O), Sn at 2.18 Å (6 O)", "Bader_charge_e": -1.28, "electron's_potential_energy_over_the_mean_at_O_eV": -0.08, "atoms_within_3.5_Å_xyz": "O 0.00 0.00 0.00; Sn -0.19 -0.77 1.81; Zn -0.18 2.07 0.00; Sn -1.01 -0.45 -1.88; O -1.57 1.45 -1.52; O -1.13 -2.45 1.13; O 0.85 0.84 2.72; O -0.47 -2.36 -1.91; O 1.02 2.55 -1.43; O -1.84 2.29 1.03; O 0.55 -0.06 -3.18; Zn -3.13 0.81 -0.27; Zn 2.92 -1.30 -0.71; O -2.93 -0.94 -1.16; O 1.66 -2.89 -0.17; O 2.97 0.50 -1.62"}, "cell's_gap_eV": {"r²SCAN": 1.23, "HSE06": 2.33, "DD-PBE0": 3.16, "HISS": 3.25, "HSE06, relaxed": 2.43}, "calculated_static_permittivity_in_the_correction": 13.5, "charges": [{"charge": "+2", "starting_structures": "29, of which 4 went to another place or bonding", "film's_change": {"furthest_move": "O by 1.32 Å", "move_over_0.5_Å": "5 O, 1 Zn and 1 Sn", "bonds_broken": "3 Sn–O and 2 Zn–O", "bonds_made": "3 Sn–O and 2 Zn–O"}, "atoms_within_3.5_Å_xyz": "O 0.95 0.93 1.43; O -0.82 -1.76 0.57; Sn -0.12 -0.63 1.99; O -1.41 1.18 -1.18; Zn -0.07 2.21 0.18; Sn -1.19 -0.63 -1.99; O -0.20 -2.31 -1.93; O 0.95 2.55 -1.45; Zn -3.11 0.69 -0.16; O -1.73 2.40 1.21; O 0.37 0.19 -3.30; O 2.96 0.44 -1.52; Zn 3.04 -1.41 -0.68; O -3.07 -1.01 -1.21", "formation_energy_eV": {"r²SCAN": 3.05, "HSE06": 3.21, "DD-PBE0": 3.94, "HISS": 4.19, "HSE06, relaxed": 3.32}, "of_which_the_images'_correction_in_r²SCAN_eV": 0.42, "a_lower_form_one_hop_away": {"hop": "the vacancy moves", "barrier_in_r²SCAN_eV": 0.33, "formation_energy_eV": {"r²SCAN": 2.83, "HSE06": 2.92, "DD-PBE0": 3.65, "HISS": 3.93, "HSE06, relaxed": 3.03}}}, {"charge": "+1", "starting_structures": "4, of which 1 gave electrons to the conduction band", "trapped_electrons": {"of_the_highest_filled_level": "Sn with 4 O has 23% (and gains 0.42 e)"}, "film's_change": {"furthest_move": "O by 1.31 Å", "move_over_0.5_Å": "3 O and 1 Sn", "bonds_broken": "2 Sn–O", "bonds_made": "2 Sn–O and 1 Zn–O"}, "trapped_electrons'_Kohn–Sham_level_eV": {"r²SCAN": -0.15, "HSE06": -0.51, "DD-PBE0": -1.22, "HISS": -0.92, "HSE06, relaxed": -0.8}, "formation_energy_eV": {"r²SCAN": 3.48, "HSE06": 3.49, "DD-PBE0": 3.89, "HISS": 4.26, "HSE06, relaxed": 3.53}, "of_which_the_images'_correction_in_r²SCAN_eV": 0.12}, {"charge": "0", "starting_structures": "33, of which 8 gave electrons to the conduction band", "trapped_electrons": {"of_the_highest_filled_level": "Sn with 4 O has 33% (and gains 1.02 e), Zn with 4 O has 4% (and gains 0.06 e)", "closest_of_those_metals": "Sn–Zn at 3.25 Å, against 3.36 in the perfect film"}, "film's_change": {"furthest_move": "Sn by 0.27 Å"}, "atoms_within_3.5_Å_xyz": "Sn -0.12 -0.63 1.60; Zn -0.16 2.26 0.11; O -1.46 1.30 -1.39; Sn -1.14 -0.54 -2.10; O -1.18 -2.48 1.09; O -0.43 -2.36 -1.90; O 0.99 2.55 -1.39; O 0.95 0.92 2.80; O -1.83 2.31 1.05; Zn -3.10 0.73 -0.24; O 0.50 -0.06 -3.23; Zn 2.93 -1.34 -0.68; O 2.88 0.49 -1.56; O 1.66 -2.91 -0.19; O -2.99 -0.98 -1.25; O -1.42 0.00 3.19", "trapped_electrons'_Kohn–Sham_level_eV": {"r²SCAN": -0.71, "HSE06": -1.32, "DD-PBE0": -2.08, "HISS": -1.9, "HSE06, relaxed": -1.38}, "formation_energy_eV": {"r²SCAN": 3.17, "HSE06": 2.93, "DD-PBE0": 2.95, "HISS": 3.26, "HSE06, relaxed": 2.93}}], "level_(+2/0)_from_the_conduction_edge_eV": {"r²SCAN": 0.06, "HSE06": -0.14, "DD-PBE0": -0.49, "HISS": -0.47, "HSE06, relaxed": -0.19}, "that_level_with_the_lower_forms_one_hop_away_eV": {"r²SCAN": 0.17, "HSE06": 0.0, "DD-PBE0": -0.35, "HISS": -0.33, "HSE06, relaxed": -0.05}, "stable_charge_at_the_conduction_edge,_before_any_hop": {"r²SCAN": "+2", "HSE06": "0", "DD-PBE0": "0", "HISS": "0", "HSE06, relaxed": "0"}, "those_methods_agree_on_it": false, "levels_with_every_charge_at_the_chosen_site_eV": {"(+2/+1)": {"r²SCAN": 0.43, "HSE06": 0.27, "DD-PBE0": -0.05, "HISS": 0.06, "HSE06, relaxed": 0.22}, "(+1/0)": {"r²SCAN": -0.31, "HSE06": -0.56, "DD-PBE0": -0.93, "HISS": -1.0, "HSE06, relaxed": -0.61}}, "correlation_energy_U_there,_the_second_electron's_level_less_the_first's_eV": {"r²SCAN": -0.74, "HSE06": -0.83, "DD-PBE0": -0.88, "HISS": -1.06, "HSE06, relaxed": -0.83}, "notes": ["At charge +2, the film doesn't go back once the defect is undone, but in r²SCAN stays 0.12 eV over where it began.", "At charge +1, in r²SCAN and HSE06, the highest filled level lies over the conduction edge or within 0.6 eV of it, so in a larger cell the band may take its electrons.", "In HSE06, the other charge is the stable one after that hop."], "note_on_the_runs": "A run of rough relaxations has up to four, with the time of all and the steps of the longest.", "run_times": ["rough r²SCAN relaxations of a search, in our DFT code, 30 runs (154 to 155 atoms): 58 to 1,167 s each on 4 vCPUs (AMD EPYC, Intel Xeon).", "relaxations with a learned potential, and not DFT, 2 runs (154 atoms): 5 to 7 s each on one shared H100.", "r²SCAN relaxation and single point, in our DFT code, 5 runs (154 to 155 atoms): 177 to 1,283 s each on 8 vCPUs (AMD EPYC, Intel Xeon).", "single points in HSE06, DD-PBE0, HISS, with the search for lower states, in our DFT code, 4 runs (154 to 155 atoms): 41 to 147 s each on one H100.", "HSE06 relaxation and single point, in our DFT code, 4 runs (154 to 155 atoms): 20 to 53 s each on one H100.", "the molecule O₂ in each method, in our DFT code (2 atoms): 215 s on 8 vCPUs (AMD EPYC).", "r²SCAN force constants by finite differences, in our DFT code (155 atoms): 219 s on 8 vCPUs (AMD EPYC).", "single points in r²SCAN, HSE06, DD-PBE0, HISS, with the search for lower states, in our DFT code (155 atoms): 147 s on one H100.", "single points in HSE06, with the search for lower states, in our DFT code (155 atoms): 39 s on one H100."]}